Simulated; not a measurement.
{"title": "HBr splitting its H–Br bond, from starts over Pt and O, on Pt(111), with a quarter layer of O in fcc hollows (2×2)", "sort": "an etchant's dissociation", "process": "chemical etching, by neutral molecules or atoms in a vacuum, with no ions, light or solvent", "equation": "the surface + HBr(g) → Br (on 1 Pt) + H (on 1 O)", "notation": "A star marks an atom that is bound to the rest of the solid, a dot a dangling bond, and (g) one molecule or atom in the gas.", "surface": "Pt(111), with a quarter layer of O in fcc hollows (2×2).", "molecules": ["HBr, hydrogen bromide"], "series": [{"series": "A molecule parts over two of the surface's atoms (the proton's relay: none; the surface: Pt(111), with a quarter layer of O in fcc hollows (2×2); the atoms to which its halves are drawn: Pt and O)", "what_changes": "the etchant", "here": "HBr"}, {"series": "A molecule parts over two of the surface's atoms (the etchant: HBr; the proton's relay: none; the atoms to which its halves are drawn: a cation and O)", "what_changes": "the surface and its site", "here": "Pt(111), with a quarter layer of O in fcc hollows (2×2); Pt and O"}], "method": {"slab": "The slab was cut from the bulk crystal, with 4 atomic layers. The lowest 2 are held at the bulk's places. For this record DFT relaxed all but the 32 held atoms of the slab's 68 (Pt₆₄O₄), in a periodic cell of 11.10 by 11.10 Å at 120° (1.07 nm²) that is 22.5 Å high.", "dft": "Plane-wave PAW DFT, with a cutoff of 570 eV (around which the plane waves fade out), a 3×3 mesh of k-points centred on Γ, Gaussian smearing of 0.2 eV and a dipole correction. Each gas is one molecule in a box, at the same cutoff. Structures were converged on r²SCAN+rVV10's own forces, to 0.03 eV/Å unless a doubt says otherwise, by our optimiser, in which a learned potential only chooses the next point. Each energy is then a single point with a search for lower electronic states, magnetic ones included. The values in rev-vdW-DF2 and RPBE are such single points on r²SCAN+rVV10's structures, and not those methods' own minima or saddles. RPBE has no dispersion term, so can put a state that dispersion binds, as it does a large adsorbed molecule, far too high.", "search": "Paths were searched with the potential PET-MAD (PET-MAD-S 1.6, learned from r²SCAN without spin), with D3(BJ) added. From 4 choices of reacting atoms it relaxed 80 poses with the bonds half made, tried to climb from 15 of them to saddles, and drove the bonds from 10 other starts, and found 10 paths, repeats included. The choices were of these sorts: over two bonded atoms; over two atoms that aren't bonded. 2 of the lowest paths were then tried in DFT. The record gives one that runs downhill from the gas if there is one, and otherwise the lowest, preferring those without side reactions. A lower path, or another reaction altogether, may exist. Any barrier between the gas and the path's start wasn't searched for in DFT. Beside those counts, a second search from 31 new starts, with another learned potential, offered DFT one further path.", "zero_point_terms": "They are harmonic, from the vibrations of 7 atoms at and around the reacting bonds, with all the others held.", "warnings": "The optimiser's points go through the program's interface for dynamics, which can warn of a trajectory's energy whenever the search jumps to an unrelated structure. A real change of electronic state at a given structure shows against its single point, and is then listed as a doubt."}, "known_errors": ["This sort of step hasn't been checked against measurements. Where 17 saddles from the same search were set against experiments, mostly for small molecules on silicon and metals, r²SCAN+rVV10's energy from the gas was off by 0.38 eV on average (70% of their mean size), and too low in 16. In a related check of 14 measured bonds of H, O, Cl and I atoms to metals, r²SCAN+rVV10 overbound by a mean 12% (28% in the four with a halogen), where RPBE erred by 5%.", "In a random 44 steps with a whole barrier, a harder search from another seed moved that by a mean 0.04 eV (3%), and lowered no highest saddle by over 0.05 eV, but in two it found only a barrier 0.3 or 0.5 eV (5 or 48%) higher. Of eight with a partial or stray path, it lowered one by 1.05 eV (75% of those barriers' mean). Of 11 with no barrier, it gave a saddle in one. ", "Energies are electronic ones, extrapolated to no smearing, with no zero-point, thermal or entropy terms and no spin–orbit coupling. They hold for this slab and coverage, and the slab's size wasn't varied for this case."], "doubts": ["Some of these results are doubtful; see the notes after them."], "reacting_bonds": {"mechanism_searched": "The molecule's Br is drawn towards Pt, but may end elsewhere. Its H is drawn towards O, but may end elsewhere.", "site_and_mechanism": "over two atoms that aren't bonded", "bonds_to_break": ["Br69–H70"], "pairs_that_the_search_drew_together": ["Pt54–Br69", "O66–H70"]}, "outcome": "No barrier was found along this path. DFT followed it downhill to the reacted state. It starts 0.59 eV below the reactants apart, with the gas's nearest atom 2.1 Å from one of the surface's. That took a rough scan of the bonds' lengths out of a shallow minimum, which rose by no more than 0.01 eV.", "values": [{"quantity": "barrier from the path's start to its end", "definition": "No saddle was found, in r²SCAN+rVV10. The other methods didn't test that.", "eV": {"r²SCAN+rVV10": 0.0}}, {"quantity": "adsorption energy", "definition": "The energy of the path's start less that of the reactants apart. It's negative where the gas binds, before it reacts. Only places near the reacting sites were searched.", "eV": {"r²SCAN+rVV10": -0.59, "rev-vdW-DF2": -0.46, "RPBE": 0.15}, "agreement": "The slab's 2 methods with dispersion agree on the sign, and span 0.13 eV, or 22% of r²SCAN+rVV10's value. RPBE, without dispersion, has the opposite sign to r²SCAN+rVV10.", "zero_point_term_to_add_eV": {"r²SCAN+rVV10": 0.04}}, {"quantity": "reaction energy", "definition": "The energy of the path's end less that of the reactants apart. It's negative where the step releases energy. The product is the minimum in which this path ends, and may not be the lowest.", "eV": {"r²SCAN+rVV10": -1.31, "rev-vdW-DF2": -1.15, "RPBE": -0.55}, "agreement": "The slab's 2 methods with dispersion agree on the sign, and span 0.16 eV, or 12% of r²SCAN+rVV10's value. RPBE, without dispersion, has the same sign as r²SCAN+rVV10.", "zero_point_term_to_add_eV": {"r²SCAN+rVV10": 0.15}}], "states": {"about": "All of these are r²SCAN+rVV10's, unless a key names another method. An atom's number is its place in the cell, and a bonded neighbour is any atom within about 1.3 times the sum of the covalent radii, which at a saddle can be a mere contact. Energies count from the surface before the step, with any arriving gas far away. Stiff vibrations are the harmonic ones above 1300 cm⁻¹, of the atoms around the reacting bonds alone. Where a molecule has no bound empty level, its LUMO is a state of its box. A d band's centre is taken from 10 eV below the Fermi level to 5 eV above. The dipole is the whole cell's, and is positive where its positive end is on top.", "in_order": [{"state": "the surface before the step", "is": "a minimum", "bonded_neighbours_Å": {"Pt54": "9 Pt at 2.75 to 2.78", "O66": "Pt50 2.01, Pt55 2.01, Pt51 2.01"}, "bader_charges_e": {"Pt54": -0.06, "O66": -0.74}, "work_function_eV": 5.89, "d_band_centres_from_the_fermi_level_eV": {"Pt54": -2.5}, "dipole_e_Å": -0.05}, {"state": "the arriving gas", "is": "a molecule of HBr", "lengths_Å": {"Br69–H70": 1.42}, "stiff_vibrations_per_cm": [2637], "bonded_neighbours_Å": {"Br69": "H70 1.42", "H70": "Br69 1.42"}, "bader_charges_e": {"Br69": -0.13, "H70": 0.13}, "homo_lumo_gap_eV": {"r²SCAN+rVV10": 6.8}}, {"state": "the path's start", "is": "a minimum", "energy_eV": -0.59, "lengths_Å": {"Br69–H70": 1.44, "Pt54–Br69": 2.7, "O66–H70": 2.09}, "stiff_vibrations_per_cm": [2394], "bonded_neighbours_Å": {"Pt54": "Br69 2.70, 9 Pt at 2.79 to 2.80", "O66": "Pt50 2.03, Pt55 2.03, Pt51 2.04", "Br69": "H70 1.44, Pt54 2.70", "H70": "Br69 1.44"}, "bader_charges_e": {"Pt54": -0.02, "O66": -0.8, "Br69": -0.04, "H70": 0.21, "sum over the atoms from the gas": 0.17}, "work_function_eV": 5.41, "dipole_e_Å": 0.24}, {"state": "the path's end", "is": "a minimum", "energy_eV": -1.31, "lengths_Å": {"Br69–H70": 2.2, "Pt54–Br69": 2.47, "O66–H70": 0.99}, "stiff_vibrations_per_cm": [3264], "bonded_neighbours_Å": {"Pt54": "Br69 2.47, 9 Pt at 2.77 to 2.84", "O66": "H70 0.99, Pt55 2.10, Pt50 2.10", "Br69": "Pt54 2.47", "H70": "O66 0.99"}, "bader_charges_e": {"Pt54": 0.04, "O66": -0.96, "Br69": -0.31, "H70": 0.59, "sum over the atoms from the gas": 0.28}, "work_function_eV": 5.96, "dipole_e_Å": -0.08, "other_bonds_since_the_reactants": "Pt51–O66 parted"}]}, "structures": {"about": "Positions in Å of the reacting groups and the atoms that hold them, with the vacuum along +z. The minima and saddles are r²SCAN+rVV10's. The slab is periodic in its plane, so two bonded atoms may be printed a cell apart.", "the path's start": "Pt50 4.15 -0.86 12.83; Pt51 2.73 1.63 12.87; Pt54 6.94 -0.80 12.80; Pt55 5.60 1.65 12.83; O66 4.19 0.79 14.01; Br69 6.78 -0.71 15.50; H70 5.53 0.01 15.41", "the path's end": "Pt50 4.20 -0.83 12.88; Pt51 2.78 1.60 12.69; Pt54 7.02 -0.85 12.82; Pt55 5.59 1.59 12.88; O66 4.59 0.55 14.41; Br69 7.19 -0.94 15.28; H70 5.30 0.14 14.96"}, "notes_on_the_results": {"doubts": ["The program warned of the electronic state or energy of the path's start (unconfirmed nonmagnetic state).", "The program warned of the electronic state or energy of the path's end (unconfirmed nonmagnetic state)."]}, "run_times": ["search for the step's paths with the learned potential PET-MAD and D3(BJ) (70 atoms): 491 s on 16 vCPUs (AMD EPYC).", "starts for a second search with the learned potential PET-MAD and D3(BJ) (70 atoms): 193 s on 8 vCPUs (AMD EPYC).", "searches for saddles and their ends with a learned potential, and not DFT (70 atoms): 13 s on one shared H100.", "single points on a second search's paths with the learned potential PET-MAD and D3(BJ) (70 atoms): 42 s on 4 vCPUs (AMD EPYC).", "r²SCAN+rVV10 relaxation, with the learned potential PET-MAD choosing the steps (68 atoms): 214 s on 16 vCPUs (Intel Xeon 6975P-C).", "r²SCAN+rVV10 single point, with a search for lower electronic states, 3 runs (68 to 70 atoms): 1,569 to 2,416 s each on 16 vCPUs (AMD EPYC, Intel Xeon).", "r²SCAN+rVV10 relaxation of a molecule in the DFT code, with the learned potential PET-MAD choosing the steps (2 atoms): 16 s on 8 vCPUs (AMD EPYC).", "r²SCAN+rVV10 single point of a molecule in the DFT code, with a search for lower electronic states (2 atoms): 19 s on 8 vCPUs (AMD EPYC).", "r²SCAN+rVV10 search for saddles and their ends in the DFT code, with the learned potential PET-MAD choosing the steps (70 atoms): 1,509 s on 16 vCPUs (AMD EPYC).", "rev-vdW-DF2 single point of a molecule in the DFT code, with a search for lower electronic states (2 atoms): 18 s on 8 vCPUs (AMD EPYC).", "RPBE single point of a molecule in the DFT code, with a search for lower electronic states (2 atoms): 8 s on 8 vCPUs (AMD EPYC).", "rev-vdW-DF2 single point, with a search for lower electronic states (68 atoms): 792 s on 16 vCPUs (Intel Xeon).", "RPBE single point, with a search for lower electronic states (68 atoms): 282 s on 16 vCPUs (AMD EPYC).", "rev-vdW-DF2 single points on 2 structures in the DFT code, with a search for lower electronic states (70 atoms): 1,280 s on 16 vCPUs (Intel Xeon).", "RPBE single points on 2 structures in the DFT code, with a search for lower electronic states (70 atoms): 2,100 s on 16 vCPUs (Intel Xeon).", "r²SCAN+rVV10 force constants by finite differences in the DFT code, 3 runs (68 to 70 atoms): 1,201 to 3,134 s each on 16 vCPUs (AMD EPYC, Intel Xeon).", "r²SCAN+rVV10 force constants by finite differences in the DFT code (2 atoms): 28 s on 8 vCPUs (AMD EPYC)."]}